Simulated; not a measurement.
{"formula": "HgTe", "space_group": "F-43m", "property": "the optical frequencies, with the atoms that move in each", "method": {"name": "lattice dynamics at Γ, starting from the crystal as relaxed in PBEsol", "program": "our DFT code", "run_in": "PBEsol", "as_run": ["Our DFT code calculated the vibrations at Γ by perturbation theory in PBEsol, for the relaxed crystal."], "in_general": "The harmonic frequencies at the zone centre of the primitive cell are calculated in the ground state's own method and magnetic order, for a metal or an insulator. They leave out the longitudinal shift, anharmonicity and the rest of the zone, so they can't show that a crystal is stable. Against 15 or more crystals' measurements, r²SCAN's and HSE06's highest frequency was typically 2 or 3% off, more if soft. Our DFT code gives the force constants, or VASP the forces on displaced atoms, from which our own scripts take them. The scripts impose the crystal's symmetry and the acoustic sum rule, and find the modes."}, "notes": ["Our DFT code calculated the vibrations at Γ by perturbation theory in PBEsol, for the relaxed crystal."], "structure": {"cell": {"a": 6.509}, "sites": [["Hg", "4a", 0, 0, 0], ["Te", "4c", 0.25, 0.25, 0.25]], "relaxed_in": "PBEsol", "starting_structure": "a measured one from the Crystallography Open Database"}, "values": {"lowest_optical_vibration_at_Γ_in_cm⁻¹": 109, "highest_vibration_at_Γ_without_the_longitudinal_shift_in_cm⁻¹": 109}, "notes_on_the_results": {"notes": ["Optical vibrations at Γ in cm⁻¹: 109 (×3). Its kinetic energy is 61% Te and 39% Hg.", "Each element's frequency in cm⁻¹, if one of its atoms moved in every primitive cell, all in step, with the other atoms held, as a root mean square over sites and directions: Hg 68 and Te 85. The root mean square of all the frequencies at Γ, with the three acoustic ones as zero, is 77 cm⁻¹."]}, "run_times": {"this_calculation": ["Our DFT code, PBEsol DFPT Γ-point phonons with their ground state (2 atoms, 14×14×14 k-mesh): 28 s on 4 vCPUs (Intel Xeon)."]}}